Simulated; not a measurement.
{"material": "amorphous Sn₆₉In₂₂Ga₉ oxide", "nominal_atomic_percent": {"Ga": 3.16, "In": 7.73, "O": 64.85, "Sn": 24.25}, "how_its_cells_were_made": "The learned potential PET-MAD-S 1.6 cooled 6 melts of about 99 atoms (starting temperature 3400 to 3800 K) at 75 to 83 K/ps, with its pressure corrected to DFT's, to 45% of their starting temperature, and then to 300 K in a few ps. VASP, in r²SCAN+rVV10 without spin, then relaxed each glass's atoms and volume at 0 K. Springs kept the hot anions from pairing. So fast a quench leaves more disorder than a real glass has, and the composition may really crystallise or unmix.", "cell": "Number 1 of 5. One cell's values scatter about the glass's.", "atoms_in_the_cell": {"Ga": 3, "In": 7, "O": 63, "Sn": 24}, "structure": {"method": "A learned potential's quench, last relaxed in r²SCAN+rVV10 by our DFT code.", "cubic_cell_side_angstrom": 10.664, "positions_angstrom": {"Ga": [[8.54, 6.26, 8.99], [0.38, 10.04, 3.29], [8.47, 0.28, 1.46]], "In": [[8.16, 7.68, 2.71], [2.86, 10.02, 5.37], [3.24, 3.55, 10.14], [2.87, 8.0, 1.6], [7.92, 10.53, 4.88], [6.27, 2.42, 1.74], [0.48, 4.18, 8.12]], "O": [[6.25, 0.85, 5.92], [3.61, 0.33, 7.14], [7.18, 0.77, 2.92], [4.4, 5.63, 7.01], [9.47, 7.32, 4.34], [5.98, 2.86, 3.8], [9.03, 1.72, 4.71], [6.82, 2.52, 8.23], [6.67, 9.06, 3.9], [1.56, 3.57, 6.24], [3.22, 8.08, 8.62], [9.84, 2.85, 6.93], [4.07, 6.33, 1.28], [9.69, 6.23, 1.94], [7.85, 0.21, 8.3], [1.86, 2.71, 8.84], [2.03, 5.27, 10.02], [4.11, 0.49, 4.16], [3.41, 3.66, 4.38], [6.76, 7.38, 1.16], [6.39, 7.52, 6.33], [1.64, 5.8, 7.46], [4.68, 1.07, 1.62], [1.1, 9.07, 4.7], [5.64, 7.04, 9.45], [5.57, 9.57, 8.57], [0.43, 8.52, 7.88], [1.14, 6.33, 5.12], [1.28, 7.71, 0.15], [0.09, 3.9, 1.01], [4.45, 1.56, 9.49], [9.35, 6.66, 6.99], [7.35, 5.44, 7.87], [2.13, 10.25, 9.54], [4.18, 8.68, 3.16], [10.32, 6.01, 9.47], [1.17, 0.7, 6.2], [9.56, 3.4, 9.39], [1.03, 1.12, 3.66], [9.24, 9.73, 2.91], [7.77, 5.19, 10.52], [6.89, 10.01, 0.97], [7.8, 1.89, 0.33], [4.54, 2.76, 6.95], [1.69, 5.99, 2.45], [6.89, 6.4, 3.99], [4.42, 9.22, 0.6], [8.08, 3.6, 2.4], [6.76, 4.24, 5.8], [2.77, 3.5, 1.57], [5.38, 4.27, 1.65], [4.0, 8.37, 5.9], [9.19, 9.49, 6.29], [10.17, 1.23, 1.38], [0.47, 3.63, 3.66], [3.89, 6.13, 4.28], [10.51, 0.62, 8.76], [8.08, 8.07, 9.13], [9.47, 9.72, 10.59], [9.11, 4.77, 4.84], [1.99, 1.34, 0.64], [5.04, 4.39, 9.58], [1.45, 9.64, 1.83]], "Sn": [[1.6, 7.11, 8.91], [5.79, 4.21, 7.67], [8.83, 3.62, 0.57], [1.09, 2.46, 2.1], [7.8, 6.05, 5.87], [0.3, 2.31, 5.28], [3.66, 0.29, 0.07], [3.68, 4.89, 2.69], [5.57, 0.85, 7.85], [10.6, 5.64, 3.69], [6.42, 8.71, 10.24], [1.87, 0.93, 8.02], [0.6, 5.84, 0.69], [5.3, 7.58, 4.53], [5.82, 5.72, 0.33], [4.69, 2.15, 5.07], [7.84, 3.3, 4.35], [0.56, 10.56, 0.18], [4.84, 7.68, 7.65], [8.75, 1.96, 8.35], [5.48, 10.18, 2.63], [9.32, 9.51, 8.41], [2.75, 5.17, 5.82], [10.56, 7.92, 5.93]]}}, "density": {"method": "The volume that VASP's r²SCAN+rVV10 gave after the learned potential's quench.", "known_error": "It was 4% from the measured density (root mean square) in 45 oxide glasses and dense films.", "g_per_cm3": 6.67}, "thermal_conductivity": {"method": "Calculated by the harmonic theory of Allen and Feldman, in r²SCAN+rVV10 without spin, by our plane-wave PAW DFT code. That relaxed the cell's atoms again at its volume, to 0.003 eV/Å, and found its force constants by perturbation theory, at 500 eV and Γ. They were interpolated to 4×4×4 wavevectors, with the long-ranged forces of the Born charges. A mode's diffusivity sums its couplings to the others by the heat flux, and we gave that sum's delta function a Gaussian's standard deviation of 1.1 meV, which is four spacings of the lower half of the modes. The modes have Bose–Einstein statistics, and the structure is frozen at every temperature. Anharmonicity, the long free paths of sound waves, any electrons' heat and a film's interfaces are left out.", "known_error": "It usually reads low, and it failed its check on films. For about 55 bulk oxide glasses at room temperature, it gave a median 0.8 of the measured value, and 0.65 to 1.1 for eight in ten. About a quarter of those were measured as diffusivities, which we multiplied by our own heat capacities. For 19 oxide and nitride films the median was 0.8 too, but that range was 0.5 to 1.6, and it predicted the changes between one laboratory's films no better than assuming none. In–Zn and In–Ga–Zn oxides read 0.45 to 0.75, and no oxide of Hf or Zr could be checked. Other temperatures are nearly unchecked, and the cold values can be much lower still, as Si₃N₄'s was at 100 K.", "at_300_k_w_per_m_k": 0.848, "along_x_y_and_z_at_300_k_w_per_m_k": [0.809, 0.807, 0.926], "by_temperature_w_per_m_k": {"100 K": 0.456, "150 K": 0.611, "200 K": 0.718, "250 K": 0.794, "300 K": 0.848, "400 K": 0.913, "500 K": 0.949, "600 K": 0.97}}, "dielectric_response": {"method": "Perturbation theory in r²SCAN+rVV10 by our DFT code, on a shifted 2×2×2 mesh, with the ions' part from the harmonic modes at Γ. One soft mode can dominate that part in a cell.", "known_error": "These weren't themselves checked against measurements. In 356 oxide cells both constants were a median 2% above those of a method in VASP, whose static constant erred by about 25% against measured oxides. That one was 1.6 to 1.8 times too high for five of nine films with much La or Zr, and only 0.4 to 0.6 of the four highest measured constants, those of Nb₂O₅, SrTa₂O₆, LaLuO₃ and a bismuth borate.", "electronic_dielectric_constant": 4.34, "static_dielectric_constant": 15.2, "mean_born_charges_e": {"Ga": 3.2, "In": 3.45, "O": -2.1, "Sn": 4.11}}, "notes_on_the_results": {"remarks": ["One melt gave no relaxation. The relaxation stalled."]}, "run_times": ["r²SCAN+rVV10 relaxation, perturbation theory with a field and Allen–Feldman sums in our DFT code (97 atoms): 545 s on 16 vCPUs (AMD EPYC)."]}